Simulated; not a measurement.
{"formula": "CaPdO(AsO4)", "space_group": "P-1", "property": "relaxed structure and formation energy", "method": {"name": "r²SCAN", "program": "dft", "known_error": "On oxides and halides in our tests, it missed measured formation enthalpies by 0.07 eV per atom and volumes by 1% on average. Its competing phases and elements may have used any of our builds. Put on one zero, their energies agreed within 0.13 meV per atom in nine of ten, but about one magnetic run in fifty ended in another state."}, "notes": ["A learned potential took the relaxation's first steps, and DFT finished it. No distortion of lower symmetry was looked for, except any that an order of spins or orbitals brings, so the crystal may be unstable against one.", "The hull is built from a list of measured and predicted phases of these elements, in the same method. Most of those were relaxed by a learned potential and then loosely by DFT, which in a few left the potential's cell as it was.", "In our tests the cohesive energies of 22 transition metals missed by 0.4 eV per atom on average, and a compound carries its elements' errors in proportion.", "A label such as Pd1 counts that element's sites, in the structure's order.", "Our list of phases has no other structure of this formula, so none was compared.", "Its gap is called direct or indirect in the zone of the magnetic cell, which is twice as large as the crystal's primitive cell and folds its bands.", "r²SCAN can choose the wrong magnetic order, or give one to a crystal that really has none."], "caution": "Some of these results are doubtful; see the notes after them.", "values": {"formation_energy_eV_per_atom": -1.647, "energy_above_hull_meV_per_atom": 79, "cohesive_energy_eV_per_atom": 4.55, "band_gap_eV": 0.15, "gap_is_direct": false, "least_direct_gap_eV": 0.29, "density_g_per_cm3": 4.95, "volume_Å3_per_atom": 12.63, "magnetic_order": "antiferromagnetic", "kind_of_order_is_decided_in_this_method": true, "net_moment_μB_per_formula_unit": 0.0, "dimensions_of_bonding": 3, "is_polar": false, "nearest_neighbours_Å": {"As–O": 1.66, "Pd–O": 1.88, "Ca–O": 2.32}, "neighbours": {"Ca": "8 O at 2.32 to 2.78 Å", "Pd1": "6 O (2 at 1.95, 2 at 2.14 and 2 at 2.31 Å) [PdO₆ octahedron, uneven bonds, angles 76 to 104°]", "Pd2": "6 O (2 at 1.88, 2 at 2.06 and 2 at 2.70 Å) [PdO₄ square]", "As": "4 O (1 at 1.66, 2 at 1.70 and 1 at 1.73 Å) [AsO₄ tetrahedron, angles 102 to 115°]", "O1": "2 Pd at 1.88 and 1.95 Å (129° apart) and 1 Ca at 2.32 Å", "O2": "1 As at 1.70 Å, 1 Pd at 2.31 Å and 2 Ca at 2.41 and 2.70 Å", "O3": "1 As at 1.70 Å, 1 Pd at 2.06 Å (As–O–Pd 132°) and 1 Ca at 2.44 Å", "O4": "1 As at 1.66 Å, 2 Ca at 2.39 and 2.42 Å and 1 Pd at 2.70 Å", "O5": "1 As at 1.73 Å, 1 Pd at 2.14 Å (As–O–Pd 127°) and 2 Ca at 2.60 and 2.78 Å"}, "shortest_distances_of_other_pairs_Å": {"Ca–Pd": 3.4, "Pd–Pd": 3.45, "Ca–Ca": 3.91}, "lowest_mixture_of_other_formulas": [{"formula": "Ca2As2O7", "space_group": "P-1", "share_of_atoms": 0.344, "formation_energy_eV_per_atom": -2.277, "structure_is_by_analogy": true}, {"formula": "CaPd3O6", "space_group": "Cmmm", "share_of_atoms": 0.312, "formation_energy_eV_per_atom": -1.16, "structure_is_from": "OQMD"}, {"formula": "CaAs2O6", "space_group": "P-31m", "share_of_atoms": 0.281, "formation_energy_eV_per_atom": -1.935, "structure_is_from": "the Materials Project"}, {"formula": "PdO", "space_group": "P4_2/mmc", "share_of_atoms": 0.062, "formation_energy_eV_per_atom": -0.586, "structure_is_from": "the Materials Project"}], "energy_above_that_mixture_meV_per_atom": 79}, "structure": {"cell": {"a": 5.689, "b": 6.053, "c": 6.91, "alpha": 107.83, "beta": 98.16, "gamma": 111.4}, "sites": [["Ca", "2i", 0.3478, 0.6977, 0.2328], ["Pd", "1a", 0, 0, 0], ["Pd", "1b", 0, 0, 0.5], ["As", "2i", 0.3314, 0.6587, 0.7406], ["O", "2i", 0.0714, 0.9017, 0.2376], ["O", "2i", 0.0823, 0.6474, 0.8536], ["O", "2i", 0.2946, 0.3635, 0.5848], ["O", "2i", 0.3736, 0.8493, 0.6065], ["O", "2i", 0.4023, 0.2488, 0.0488]], "relaxed_in": "r²SCAN", "before_relaxation": {"source": "a calculated one from the Alexandria database", "space_group": "C2/c", "cell": {"a": 6.732, "b": 10.146, "c": 6.918, "beta": 113.34}, "sites": [["Ca", "4e", 0, 0.318, 0.25], ["Pd", "4a", 0, 0, 0], ["As", "4e", 0, 0.6469, 0.25], ["O", "4e", 0, 0.0837, 0.25], ["O", "8f", 0.1186, 0.2584, 0.6207], ["O", "8f", 0.1753, 0.4638, 0.931]]}}, "notes_on_the_results": {"notes": ["The crystal's relaxation began in space group C2/c with 16 atoms in the primitive cell, and didn't keep that symmetry.", "Through its 8 O, Ca shares edges with 3 Ca, 4 Pd and 2 As, and corners with 1 Pd and 3 As. Through its 6 O, Pd1 shares edges with 4 Ca, and corners with 2 Ca, 2 Pd (Pd–O–Pd 129°) and 4 As. Through its 6 O, Pd2 shares edges with 4 Ca, and corners with 2 Pd (Pd–O–Pd 129°) and 4 As. Through its 4 O, As shares edges with 2 Ca, and corners with 3 Ca and 4 Pd.", "The formation energy is relative to fcc Ca, fcc Pd (ferromagnetic in r²SCAN, unlike the real metal; the moments lower that metal by about 10 meV per Pd atom), black As (not its usual form) and O₂ molecules.", "Against the structure on which the magnetic orders were first compared, the lowest one's relaxation strains the crystal by up to 5.8% and shifts atoms by up to 0.29 Å.", "Without a U, the gap in r²SCAN of a compound with moments on an open d shell can be several times too narrow."]}, "run_times": {"relaxation_and_ground_state": ["The learned potential PET-MAD, first guess at the structure, which DFT may not use (16 atoms): 11 s on 4 vCPUs (Intel Xeon).", "r²SCAN single point, 2 runs (16 atoms): 17 s (150 k-points, light settings) and 21 s (45 k-points, spin-polarised) on 4 vCPUs (AMD EPYC).", "r²SCAN single point, 20 runs (spin-polarised): from 8 s (16 atoms, 160 k-points, light settings) to 3.8 min (64 atoms, 128 k-points) on 16 vCPUs (AMD EPYC), summing to 12 min.", "r²SCAN relaxation, 3 runs (spin-polarised): from 34 s (16 atoms, 180 k-points, 8 steps) to 2.3 min (32 atoms, 108 k-points, 15 steps) on 16 vCPUs (AMD EPYC), summing to 3.7 min.", "r²SCAN single point with band energies, 2 runs (32 atoms, 256 k-points, spin-polarised): 68 s (bands at 23 k-points) and 2.8 min (bands at 215 k-points) on 16 vCPUs (AMD EPYC).", "Together these used 5.3 vCPU-hours."]}}